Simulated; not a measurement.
{"formula": "Y5Mg", "space_group": "P4/mmm", "property": "relaxed structure and formation energy", "method": {"name": "r²SCAN", "program": "dft", "known_error": "On alloys and other crystals with few anions or none in our tests, it missed measured formation enthalpies by 0.05 eV per atom and volumes by 1.5% on average. Its competing phases and elements may have used any of our builds. Put on one zero, their energies agreed within 0.13 meV per atom in nine of ten, but about one magnetic run in fifty ended in another state."}, "notes": ["A learned potential took the relaxation's first steps, and DFT finished it. No distortion of lower symmetry was looked for, except any that an order of spins or orbitals brings, so the crystal may be unstable against one.", "The hull is built from a list of measured and predicted phases of these elements, in the same method. Most of those were relaxed by a learned potential and then loosely by DFT, which in a few left the potential's cell as it was.", "In our tests the cohesive energies of 22 transition metals missed by 0.4 eV per atom on average, and a compound carries its elements' errors in proportion.", "The states at the Fermi level are averaged over about 0.1 eV.", "A label such as Y1 counts that element's sites, in the structure's order.", "The formation energy is relative to hcp Y (ferromagnetic in r²SCAN, unlike the real metal; the moments lower that metal by about 40 meV per Y atom) and hcp Mg.", "r²SCAN can give a metal moments that are too large, or that the real one lacks, and can choose the wrong order."], "caution": "Some of these results are doubtful; see the notes after them.", "structure": {"cell": {"a": 3.753, "c": 13.428}, "sites": [["Y", "1a", 0, 0, 0], ["Y", "2g", 0, 0, 0.3525], ["Y", "2h", 0.5, 0.5, 0.1743], ["Mg", "1d", 0.5, 0.5, 0.5]], "relaxed_in": "r²SCAN", "before_relaxation": {"source": "a calculated one from the Alexandria database", "space_group": "P4/mmm", "cell": {"a": 3.601, "c": 14.299}, "sites": [["Y", "1a", 0, 0, 0], ["Y", "2g", 0, 0, 0.3501], ["Y", "2h", 0.5, 0.5, 0.1759], ["Mg", "1d", 0.5, 0.5, 0.5]]}}, "values": {"formation_energy_eV_per_atom": -0.004, "energy_above_hull_meV_per_atom": 34, "cohesive_energy_eV_per_atom": 3.72, "band_gap_eV": 0.0, "states_at_fermi_level_per_eV_per_atom": 1.03, "unenhanced_sommerfeld_coefficient_mJ_per_K2_per_mol_of_atoms": 2.43, "density_g_per_cm3": 4.12, "volume_Å3_per_atom": 31.52, "magnetic_order": "antiferromagnetic", "kind_of_order_is_decided_in_this_method": false, "net_moment_μB_per_formula_unit": 0.0, "dimensions_of_bonding": 3, "is_polar": false, "nearest_neighbours_Å": {"Y–Mg": 3.31, "Y–Y": 3.54}, "neighbours": {"Y1": "12 Y (8 at 3.54 and 4 at 3.75 Å) [cuboctahedron]", "Y2": "4 Mg at 3.31 Å and 8 Y (4 at 3.57 and 4 at 3.75 Å)", "Y3": "12 Y (4 at 3.54, 4 at 3.57 and 4 at 3.75 Å) [cuboctahedron]", "Mg": "8 Y at 3.31 Å"}, "shortest_distances_of_other_pairs_Å": {"Mg–Mg": 3.75}, "lowest_mixture_of_other_formulas": [{"formula": "Y", "share_of_atoms": 0.667}, {"formula": "YMg", "space_group": "Pm-3m", "share_of_atoms": 0.333, "formation_energy_eV_per_atom": -0.112, "structure_is_from": "the Materials Project"}], "energy_above_that_mixture_meV_per_atom": 34}, "notes_on_the_results": {"notes": ["Another structure of this formula, one from the Materials Project in space group Cm, lies 12 meV per atom above the crystal.", "The magnetic order is undecided, since the lowest states are too close to rank with confidence.", "Against the structure on which the magnetic orders were first compared, the lowest one's relaxation strains the crystal by up to 1.7% and shifts atoms by up to 0.08 Å."]}, "run_times": {"relaxation_and_ground_state": ["The learned potential PET-MAD, first guess at the structure, which DFT may not use (6 atoms): 10 s on 4 vCPUs (AMD EPYC).", "r²SCAN single point, 10 runs: from 8 s (6 atoms, 256 k-points, light settings) to 39 s (12 atoms, 128 k-points, spin-polarised, light settings) on 4 vCPUs (AMD EPYC), summing to 4.2 min.", "r²SCAN single point, 3 runs (12 atoms, 128 k-points, spin-polarised, light settings): 18 to 25 s each on 16 vCPUs (AMD EPYC), summing to 65 s.", "r²SCAN relaxation, 2 runs (6 atoms, spin-polarised): 18 s (196 k-points, 4 steps) and 24 s (200 k-points, 6 steps) on 16 vCPUs (AMD EPYC).", "r²SCAN single point, 3 runs (12 atoms, 128 k-points, spin-polarised, light settings): 31 to 50 s each on 4 vCPUs (AMD EPYC), summing to 2.0 min.", "r²SCAN single point (12 atoms, 128 k-points, spin-polarised, light settings): 26 s on 16 vCPUs (AMD EPYC).", "r²SCAN single point with band energies (6 atoms, 484 k-points, bands at 141 k-points, spin-polarised): 23 s on 16 vCPUs (AMD EPYC).", "Together these used 67 vCPU-minutes."]}}